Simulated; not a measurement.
{"formula": "Ca2NiGa3", "space_group": "Cm", "property": "relaxed structure and formation energy", "method": {"name": "r²SCAN", "program": "dft", "known_error": "On alloys and other crystals with few anions or none in our tests, it missed measured formation enthalpies by 0.05 eV per atom and volumes by 1.5% on average. Its competing phases and elements may have used any of our builds. Put on one zero, their energies agreed within 0.13 meV per atom in nine of ten, but about one magnetic run in fifty ended in another state."}, "notes": ["A learned potential took the relaxation's first steps, and DFT finished it. No distortion of lower symmetry was looked for, except any that an order of spins or orbitals brings, so the crystal may be unstable against one.", "The hull is built from a list of measured and predicted phases of these elements, in the same method. Most of those were relaxed by a learned potential and then loosely by DFT, which in a few left the potential's cell as it was.", "In our tests the cohesive energies of 22 transition metals missed by 0.4 eV per atom on average, and a compound carries its elements' errors in proportion.", "The states at the Fermi level are averaged over about 0.1 eV.", "A label such as Ca1 counts that element's sites, in the structure's order.", "The formation energy is relative to fcc Ca, ferromagnetic fcc Ni and α-Ga.", "Our list of phases has no other structure of this formula, so none was compared."], "values": {"formation_energy_eV_per_atom": -0.508, "energy_above_hull_meV_per_atom": 41, "cohesive_energy_eV_per_atom": 3.4, "band_gap_eV": 0.0, "states_at_fermi_level_per_eV_per_atom": 0.37, "unenhanced_sommerfeld_coefficient_mJ_per_K2_per_mol_of_atoms": 0.88, "density_g_per_cm3": 4.86, "volume_Å3_per_atom": 19.83, "magnetic_order": "none", "dimensions_of_bonding": 3, "is_polar": true, "nearest_neighbours_Å": {"Ni–Ga": 2.46, "Ca–Ga": 3.01}, "neighbours": {"Ca1": "9 Ga at 3.01 to 3.30 Å, 3 Ni (2 at 3.27 and 1 at 3.29 Å) and 4 Ca (1 at 3.61, 2 at 3.70 and 1 at 3.76 Å)", "Ca2": "9 Ga at 3.02 to 3.52 Å, 3 Ni (2 at 3.05 and 1 at 3.08 Å) and 4 Ca (1 at 3.61, 2 at 3.70 and 1 at 3.76 Å)", "Ni": "4 Ga (2 at 2.46, 1 at 2.47 and 1 at 2.53 Å) and 6 Ca at 3.05 to 3.29 Å", "Ga1": "1 Ni at 2.53 Å, 3 Ga (2 at 2.61 and 1 at 2.94 Å) and 6 Ca at 3.02 to 3.30 Å", "Ga2": "1 Ni at 2.47 Å, 3 Ga (2 at 2.61 and 1 at 2.78 Å) and 5 Ca (2 at 3.01, 1 at 3.13 and 2 at 3.14 Å)", "Ga3": "2 Ni at 2.46 Å (123° apart), 2 Ga at 2.78 and 2.94 Å and 6 Ca at 3.10 to 3.26 Å"}, "lowest_mixture_of_other_formulas": [{"formula": "Ca3Ga5", "space_group": "Cmcm", "share_of_atoms": 0.5, "formation_energy_eV_per_atom": -0.588, "structure_is_from": "the Materials Project"}, {"formula": "Ca3Ni4Ga4", "space_group": "I-43m", "share_of_atoms": 0.458, "formation_energy_eV_per_atom": -0.508, "structure_is_from": "the Materials Project"}, {"formula": "CaGa", "space_group": "Cmcm", "share_of_atoms": 0.042, "formation_energy_eV_per_atom": -0.534, "structure_is_from": "the Materials Project"}], "energy_above_that_mixture_meV_per_atom": 41}, "structure": {"cell": {"a": 10.449, "b": 4.312, "c": 7.173, "beta": 132.58}, "sites": [["Ca", "2a", 0, 0, 0], ["Ca", "2a", 0.1097, 0, 0.5977], ["Ni", "2a", 0.3914, 0, 0.5699], ["Ga", "2a", 0.3817, 0, 0.2074], ["Ga", "2a", 0.6934, 0, 0.9846], ["Ga", "2a", 0.7388, 0, 0.4141]], "relaxed_in": "r²SCAN", "before_relaxation": {"source": "a calculated one from the Alexandria database", "space_group": "Cm", "cell": {"a": 10.542, "b": 4.352, "c": 7.216, "beta": 132.32}, "sites": [["Ca", "2a", 0, 0, 0], ["Ca", "2a", 0.1097, 0, 0.5981], ["Ni", "2a", 0.3907, 0, 0.5712], ["Ga", "2a", 0.3828, 0, 0.208], ["Ga", "2a", 0.6929, 0, 0.983], ["Ga", "2a", 0.7376, 0, 0.4135]]}}, "notes_on_the_results": {"notes": ["The relaxed crystal is itself among the listed phases, one from Alexandria.", "No lower state came from starting with parallel or opposed spins."]}, "run_times": {"relaxation_and_ground_state": ["The learned potential PET-OMat, first guess at the structure, which DFT may not use (6 atoms): 8 s on 4 vCPUs (Intel Xeon).", "r²SCAN single point, 8 runs (6 atoms): from 10 s (300 k-points, light settings) to 32 s (768 k-points) on 4 vCPUs (AMD EPYC), summing to 2.5 min.", "r²SCAN single point, 5 runs (12 atoms, spin-polarised, light settings): from 13 s (144 k-points) to 17 s (150 k-points) on 16 vCPUs (AMD EPYC), summing to 73 s.", "r²SCAN relaxation (6 atoms, 320 k-points, 5 steps): 11 s on 16 vCPUs (AMD EPYC).", "r²SCAN single point with band energies (6 atoms, 360 k-points, bands at 546 k-points): 18 s on 16 vCPUs (AMD EPYC).", "Together these used 38 vCPU-minutes."]}}